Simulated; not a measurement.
{"what": "Decomposition of RuH2(PF3)4 in the gas", "formula": "RuP4H2F12", "about": "The first step by which one uncharged molecule falls into two, in the gas, which competes with atomic layer deposition. Routes of several steps, chains of radicals, reactions between molecules and those on surfaces weren't searched, and any of them can be far faster. The molecule is a precursor, a co-reactant or a possible by-product of a cycle that deposits a conductor, and may never have been made. Formulas show which atoms are joined, and no multiple bonds.", "method": {"program": "The DFT code, in Gaussian basis sets, with all electrons and scalar relativity (X2C), but for the values that are marked as in plane waves.", "search": "The learned potential OrbMol-v2 searched each species' shapes, conformers and spins. It also ranked the breaking of every bond outside a ring, and the usual eliminations, in which an atom or group moves through a ring of up to six to another that then leaves. It sought the saddles of up to six with low products. DFT followed the loss of each ligand from a metal, and what the potential found likeliest of the rest. Retro-ene steps, those that break two bonds of a ring, and most within one alkyl group weren't searched.", "structures": "The lowest few forms of each low spin, and the saddles, were relaxed in PBE0-D3(BJ), which also gave the harmonic vibrations. That used x2c-TZVPPall on C and H, and the energies' basis on other atoms.", "energies": "Single points on those structures, each with a search for lower electronic states, in x2c-TZVPPall (quadruple zeta from K on) with added diffuse functions, and with no counterpoise correction. Open shells are unrestricted, and so is a singlet where that lowers it. Each species has the spin that is lowest in ωB97M-V, which is the main method, and a saddle has the molecule's. ωB97M(2) is a double hybrid, which can fail badly for a partly filled d shell.", "CCSD(T)": "On restricted Hartree–Fock orbitals, in x2c-TZVPPall, plus MP2's change on going to x2c-QZVPPall with added diffuse functions. Hf to Hg instead have cc-pwCVTZ-PP and cc-pwCVQZ-PP, with core potentials. The valence is correlated, with any shells just under it. It isn't extrapolated to a complete basis.", "plane_waves": "Four functionals that are used on metals' surfaces are shown for comparison, and enter no rate. They are PAW single points on the same structures and spins, with 10 Å or more between periodic images, and cutoffs centred on 510 or 570 eV. RPBE has no dispersion, and optB88-vdW is close kin to rev-vdW-DF2, so their agreement shows little.", "thermal_terms": "An ideal gas of rigid rotors with unscaled harmonic vibrations, in one conformer. The entropy of modes under about 100 cm⁻¹ is damped by Grimme's formula. All the methods share these terms, and the spin–orbit shift.", "charges_and_bond_orders": "Intrinsic charges come from the DFT code's own form of intrinsic atomic orbitals, and bond orders are Wiberg–Mayer indices in similar orbitals.", "rates": "A channel with a saddle has transition-state theory's rate, with no tunnelling. One without is a rough ceiling, as no path was calculated: the equilibrium constant, times the rate at which its products would rejoin at every collision of hard spheres 5 Å across. That ceiling and kT/h cap every channel. A barrier to rejoining, a change of spin or the need to line up can make the real rate lower by powers of ten. Each is then slowed to 100 Pa of N2 by Lindemann and Hinshelwood's formula, with strong collisions and harmonic states. They're forward rates alone, and an error of 10 kJ/mol changes one 8-fold at 300 °C. The shared entropies' error can be tenfold too, and isn't in the spread."}, "check_against_measurements": "On 25 measured binding enthalpies of neutral ligands (mostly CO on transition metals, and amines and ethers on group 13), ωB97M-V is off by a mean of 13 kJ/mol (12%), and misses the marks that were set beforehand. On 16 measured enthalpies of reductive elimination (of H2, CH4, SiH4 or a halogen, mostly from groups 13 and 14), ωB97M-V is off by a mean of 11 kJ/mol (3.7%), and passes the marks that were set beforehand. On 30 measured transition metals' bond enthalpies (nearly all to F, Cl or methyl, and none of them to Zr or Hf), ωB97M-V is off by a mean of 18 kJ/mol (4.8%), and passes the marks that were set beforehand. Against 5 measured rates of silanes' and aluminium alkyls' eliminations at high pressure, the rates were off by a mean factor of 18.1 in ωB97M-V, 19.8 in PBE0-D3(BJ) and 86.0 in r²SCAN-D4. As free-energy barriers, in ωB97M-V, 8 differences between them of over 0.2 eV (0.68 on average) were 29% off, and 100% had the right sign. So ωB97M-V missed our pass mark (tenfold, with differences under 50% off and 85% right in sign). No transition metal's rate was checked, nor the slowing at low pressure.", "searched": {"starts_of_the_molecule": 32, "channels_ranked_by_the_learned_potential": 7, "saddles_sought": 1, "saddles_that_it_found": 0}, "channels": [{"reaction": "RuH2(PF3)4 → RuH2(PF3)3 + PF3", "how": "a ligand leaves the metal", "products_less_the_molecule": {"enthalpy_at_298_K_kJ_per_mol": {"ωB97M-V": 182.6, "PBE0-D3(BJ)": 189.7, "r²SCAN-D4": 192.8, "ωB97M(2)": 198.8, "CCSD(T)": 191.1}, "agreement": "They agree on its sign, and span 16 kJ/mol, or 9% of ωB97M-V's.", "the_same_in_plane_waves": {"rev-vdW-DF2": 169.6, "r²SCAN+rVV10": 198.1, "optB88-vdW": 166.6, "RPBE": 124.0}, "spin–orbit_shift_within_those_kJ_per_mol (self-consistent two-component PBE0's)": -0.2, "PBE0-D3(BJ)_entropy_at_298_K_and_1_bar_J_per_mol_K": 182}, "ceiling_on_the_forward_rate_at_300_°C": {"log10_per_s_in_100_Pa_of_N2": {"ωB97M-V": 2.8, "PBE0-D3(BJ)": 2.1, "r²SCAN-D4": 1.8, "ωB97M(2)": 1.3, "CCSD(T)": 2.0}, "in_ωB97M-V": {"at_high_pressure": {"log10_per_s": 2.8, "Arrhenius_energy_kJ_per_mol": 183, "log10_of_the_prefactor_per_s": 19.5}, "log10_of_the_share_of_10_Pa_of_this_reactant_that_this_step_alone_would_split_at_equilibrium": -1.4}}}, {"reaction": "RuH2(PF3)4 → Ru(PF3)4 + H2", "how": "an elimination", "products_less_the_molecule": {"enthalpy_at_298_K_kJ_per_mol": {"ωB97M-V": 164.4, "PBE0-D3(BJ)": 155.8, "r²SCAN-D4": 151.4, "ωB97M(2)": 163.5, "CCSD(T)": 162.5}, "agreement": "They agree on its sign, and span 13 kJ/mol, or 8% of ωB97M-V's.", "the_same_in_plane_waves": {"rev-vdW-DF2": 135.5, "r²SCAN+rVV10": 154.0, "optB88-vdW": 129.2, "RPBE": 113.7}, "spin–orbit_shift_within_those_kJ_per_mol (self-consistent two-component PBE0's)": -0.1, "PBE0-D3(BJ)_entropy_at_298_K_and_1_bar_J_per_mol_K": 117}, "saddle": "In 48 tries the learned potential found no saddle that joins these, which doesn't show that there is none. It's counted at its ceiling, as such a step's reverse often has no barrier.", "ceiling_on_the_forward_rate_at_300_°C": {"log10_per_s_in_100_Pa_of_N2": {"ωB97M-V": 1.7, "PBE0-D3(BJ)": 2.5, "r²SCAN-D4": 2.9, "ωB97M(2)": 1.8, "CCSD(T)": 1.9}, "in_ωB97M-V": {"at_high_pressure": {"log10_per_s": 1.7, "Arrhenius_energy_kJ_per_mol": 165, "log10_of_the_prefactor_per_s": 16.7}, "log10_of_the_share_of_10_Pa_of_this_reactant_that_this_step_alone_would_split_at_equilibrium": -2.4}}}, {"reaction": "RuH2(PF3)4 → RuH(PF3)4 + H", "how": "a ligand leaves the metal", "products_less_the_molecule": {"enthalpy_at_298_K_kJ_per_mol": {"ωB97M-V": 321.9, "PBE0-D3(BJ)": 302.9, "r²SCAN-D4": 307.7, "ωB97M(2)": 326.2}, "agreement": "They agree on its sign, and span 23 kJ/mol, or 7% of ωB97M-V's.", "the_same_in_plane_waves": {"rev-vdW-DF2": 315.9, "r²SCAN+rVV10": 309.2, "optB88-vdW": 311.5, "RPBE": 285.7}, "spin–orbit_shift_within_those_kJ_per_mol (self-consistent two-component PBE0's)": -0.1, "PBE0-D3(BJ)_entropy_at_298_K_and_1_bar_J_per_mol_K": 122}, "ceiling_on_the_forward_rate_at_300_°C": {"log10_per_s_in_100_Pa_of_N2": {"ωB97M-V": -12.4, "PBE0-D3(BJ)": -10.6, "r²SCAN-D4": -11.1, "ωB97M(2)": -12.8}, "in_ωB97M-V": {"at_high_pressure": {"log10_per_s": -12.4, "Arrhenius_energy_kJ_per_mol": 322, "log10_of_the_prefactor_per_s": 17.0}, "log10_of_the_share_of_10_Pa_of_this_reactant_that_this_step_alone_would_split_at_equilibrium": -9.4}}}], "these_channels_together": {"conditions": "10 Pa of the vapour in 100 Pa of N2. In ωB97M-V at 300 °C the fastest is RuH2(PF3)4 → RuH2(PF3)3 + PF3, which has only a ceiling. It's for single molecules, with no oligomer counted.", "fastest_of_them_at_300_°C": {"ωB97M-V": "RuH2(PF3)4 → RuH2(PF3)3 + PF3", "PBE0-D3(BJ)": "RuH2(PF3)4 → Ru(PF3)4 + H2", "r²SCAN-D4": "RuH2(PF3)4 → Ru(PF3)4 + H2", "ωB97M(2)": "RuH2(PF3)4 → Ru(PF3)4 + H2", "CCSD(T)": "RuH2(PF3)4 → RuH2(PF3)3 + PF3"}, "log10_of_the_ceiling_on_the_forward_rate_per_s": {"100 °C": {"ωB97M-V": -6.0, "PBE0-D3(BJ)": -5.2, "r²SCAN-D4": -4.6, "ωB97M(2)": -6.2, "CCSD(T)": -6.1}, "200 °C": {"ωB97M-V": -0.7, "PBE0-D3(BJ)": -0.5, "r²SCAN-D4": -0.1, "ωB97M(2)": -1.4, "CCSD(T)": -1.1}, "300 °C": {"ωB97M-V": 2.8, "PBE0-D3(BJ)": 2.6, "r²SCAN-D4": 2.9, "ωB97M(2)": 1.9, "CCSD(T)": 2.2}, "400 °C": {"ωB97M-V": 5.2, "PBE0-D3(BJ)": 4.9, "r²SCAN-D4": 5.0, "ωB97M(2)": 4.3, "CCSD(T)": 4.7}}, "spread_across_methods_in_powers_of_ten": {"100 °C": 1.7, "200 °C": 1.3, "300 °C": 1.0, "400 °C": 1.0}, "°C_at_which_the_ceiling_on_the_forward_rate_reaches_0.01_per_s": {"ωB97M-V": 170, "PBE0-D3(BJ)": 165, "r²SCAN-D4": 150, "ωB97M(2)": 185, "CCSD(T)": 180}, "°C_at_which_RuH2(PF3)4 → RuH2(PF3)3 + PF3_alone_would_split_1%_of_10_Pa_of_its_reactant_at_equilibrium": {"ωB97M-V": 265, "PBE0-D3(BJ)": 285, "r²SCAN-D4": 295, "ωB97M(2)": 310, "CCSD(T)": 290}}, "species": [{"species": "RuH2(PF3)4", "spin_in_ωB97M-V": "singlet", "spins_relaxed_in_DFT": ["singlet"], "in_PBE0-D3(BJ)": {"ligands": [{"ligand": "PF3", "count": 2, "distances_Å": {"Ru–P": [2.212]}, "summed_bond_order": 0.65, "intrinsic_charge_e": 0.16}, {"ligand": "PF3", "count": 2, "distances_Å": {"Ru–P": [2.241]}, "summed_bond_order": 0.65, "intrinsic_charge_e": 0.1}, {"ligand": "H", "count": 2, "distances_Å": {"Ru–H": [1.634]}, "summed_bond_order": 0.53, "intrinsic_charge_e": -0.19}], "centre's_charge_e": {"intrinsic": -0.14, "Bader": 0.1}, "dipole_moment_D": 0.02, "highest_filled_level_eV": -8.7, "orbital_gap_eV": 7.97, "zero_point_energy_kJ_per_mol": 154.5, "entropy_at_298_K_J_per_mol_K": 631, "atoms_Å": "Ru 0.000 0.000 0.000; F 3.251 0.015 0.459; P 2.123 -0.180 -0.595; F 2.654 -1.482 -1.261; F 2.633 0.830 -1.653; F -2.087 2.198 -1.081; P -1.973 0.983 -0.128; F -2.613 1.632 1.134; F -3.216 0.192 -0.631; F 0.568 1.281 2.972; P 0.233 -0.043 2.229; F 1.333 -0.939 2.873; F -0.965 -0.494 3.118; F 0.354 -3.283 -0.046; P -0.664 -2.123 -0.257; F -1.224 -2.570 -1.637; F -1.817 -2.679 0.634; H 0.461 1.567 0.006; H -0.126 0.204 -1.615"}}, {"species": "RuH2(PF3)3", "spin_in_ωB97M-V": "singlet", "spins_relaxed_in_DFT": ["singlet"], "in_PBE0-D3(BJ)": {"ligands": [{"ligand": "PF3", "count": 2, "distances_Å": {"Ru–P": [2.209]}, "summed_bond_order": 0.69, "intrinsic_charge_e": 0.14}, {"ligand": "PF3", "count": 1, "distances_Å": {"Ru–P": [2.227]}, "summed_bond_order": 0.71, "intrinsic_charge_e": 0.08}, {"ligand": "H", "count": 1, "distances_Å": {"Ru–H": [1.646]}, "summed_bond_order": 0.53, "intrinsic_charge_e": -0.23}, {"ligand": "H", "count": 1, "distances_Å": {"Ru–H": [1.548]}, "summed_bond_order": 0.86, "intrinsic_charge_e": -0.03}], "centre's_charge_e": {"intrinsic": -0.1, "Bader": 0.18}, "atoms_Å": "Ru 0.000 0.000 0.000; F 3.224 -0.004 0.507; P 2.124 -0.132 -0.591; F 2.720 -1.351 -1.360; F 2.623 0.977 -1.556; F -2.024 2.420 -0.545; P -1.891 1.107 0.272; F -2.243 1.668 1.683; F -3.286 0.508 -0.083; F -0.858 -3.164 0.473; P -0.745 -2.016 -0.585; F 0.018 -2.815 -1.687; F -2.173 -2.148 -1.198; H 0.533 1.527 0.308; H -0.196 0.403 -1.482"}}, {"species": "PF3", "spin_in_ωB97M-V": "singlet", "in_PBE0-D3(BJ)": {"bond_lengths_Å": {"P–F": [1.57]}, "atoms_Å": "F 0.000 0.000 0.000; P -0.505 -0.450 -1.419; F -0.763 -1.964 -1.078; F -1.989 0.050 -1.281"}}, {"species": "RuH(PF3)4", "spin_in_ωB97M-V": "doublet", "spins_relaxed_in_DFT": ["doublet"], "in_PBE0-D3(BJ)": {"ligands": [{"ligand": "PF3", "count": 2, "distances_Å": {"Ru–P": [2.227]}, "summed_bond_order": 0.69, "intrinsic_charge_e": 0.11}, {"ligand": "PF3", "count": 1, "distances_Å": {"Ru–P": [2.188]}, "summed_bond_order": 0.8, "intrinsic_charge_e": 0.08}, {"ligand": "PF3", "count": 1, "distances_Å": {"Ru–P": [2.244]}, "summed_bond_order": 0.68, "intrinsic_charge_e": 0.07}, {"ligand": "H", "count": 1, "distances_Å": {"Ru–H": [1.64]}, "summed_bond_order": 0.53, "intrinsic_charge_e": -0.2}], "centre's_charge_e": {"intrinsic": -0.15, "Bader": 0.05}, "atoms_Å": "Ru 0.000 0.000 0.000; F -1.383 -2.466 -1.597; P -0.554 -2.132 -0.325; F 0.511 -3.261 -0.456; F -1.474 -2.814 0.727; F -1.295 2.149 2.079; P -0.404 2.035 0.809; F 0.736 3.002 1.247; F -1.187 3.022 -0.103; F 1.078 1.868 -2.436; P 0.306 0.554 -2.094; F -0.925 0.784 -3.018; F 1.101 -0.407 -3.034; F 3.039 -1.274 -0.226; P 2.172 -0.217 0.520; F 2.568 -0.603 1.979; F 3.124 1.005 0.355; H -1.628 0.106 -0.172"}}, {"species": "H", "spin_in_ωB97M-V": "doublet"}, {"species": "Ru(PF3)4", "spin_in_ωB97M-V": "singlet", "spins_relaxed_in_DFT": ["singlet", "triplet"], "other_low_spins'_electronic_energies_over_it_kJ_per_mol": {"triplet": {"ωB97M-V": 43.7, "PBE0-D3(BJ)": 36.6, "r²SCAN-D4": 33.7, "ωB97M(2)": 52.2}}, "in_PBE0-D3(BJ)": {"ligands": [{"ligand": "PF3", "count": 2, "distances_Å": {"Ru–P": [2.23]}, "summed_bond_order": 0.74, "intrinsic_charge_e": 0.13}, {"ligand": "PF3", "count": 2, "distances_Å": {"Ru–P": [2.178]}, "summed_bond_order": 0.84, "intrinsic_charge_e": 0.06}], "centre's_charge_e": {"intrinsic": -0.38, "Bader": -0.05}, "atoms_Å": "Ru 0.000 0.000 0.000; F 1.120 1.805 -2.294; P 1.618 1.212 -0.943; F 2.194 2.510 -0.311; F 2.967 0.611 -1.427; F -2.139 -2.545 0.406; P -1.963 -1.001 0.347; F -2.907 -0.649 1.530; F -2.932 -0.694 -0.833; F 2.634 -1.780 0.240; P 1.115 -1.868 -0.109; F 0.721 -2.962 0.933; F 1.258 -2.822 -1.344; F -0.955 2.631 1.877; P -0.163 1.284 1.752; F -0.725 0.611 3.044; F 1.185 1.798 2.351"}}, {"species": "H2", "spin_in_ωB97M-V": "singlet", "in_PBE0-D3(BJ)": {"bond_lengths_Å": {"H–H": [0.74]}, "atoms_Å": "H 0.000 0.000 0.000; H -0.017 0.678 -0.309"}}], "relaxed_again_in_plane_waves": {"method": "From the same search, relaxed in rev-vdW-DF2 with the spin held, and with vibrations by finite differences. Its entropy is harmonic, at 1 bar, with softer modes raised to 50 cm⁻¹.", "species": [{"species": "RuH2(PF3)4", "in_rev-vdW-DF2": {"spin": "singlet", "entropy_at_298_K_J_per_mol_K": 662, "wavenumbers_cm⁻¹_(imaginary_as_negative)": "7 11 13 17 44 53 61 62 64 168 173 184 205 208 209 214 214 218 286 292 293 339 343 350 361 364 367 375 378 480 484 488 510 590 624 686 732 808 814 820 824 833 846 847 851 855 862 866 902 1910 1924"}}]}, "run_times": ["search over shapes, conformers and spins, with the learned potential OrbMol-v2, 6 runs (2 to 19 atoms): 13 to 186 s each on 4 vCPUs (AMD EPYC).", "rev-vdW-DF2 relaxations and vibrations in plane waves, in the DFT code (19 atoms): 1,283 s on 16 vCPUs (AMD EPYC).", "single points in four functionals in plane waves, in the DFT code, 4 runs (17 to 19 atoms): 72 to 131 s each on 16 vCPUs (AMD EPYC).", "PBE0-D3(BJ) relaxations and vibrations, in the DFT code, 3 runs (17 to 19 atoms): 922 to 3,927 s each on 16 vCPUs (AMD EPYC).", "single points in four functionals, with PBE0's charges and bond orders, in the DFT code, 4 runs (17 to 19 atoms): 118 to 382 s each on 16 vCPUs (AMD EPYC).", "survey of the ways to fall apart, with the learned potential OrbMol-v2 (19 atoms): 102 s on 4 vCPUs (AMD EPYC).", "PBE0 single points without and with spin–orbit coupling, in the DFT code, 4 runs (15 to 19 atoms): 42 to 210 s each on 8 vCPUs (AMD EPYC).", "CCSD(T) in a triple-zeta basis, and MP2 in a quadruple-zeta one, in the DFT code, 2 runs (15 to 19 atoms): 37 to 61 s each on one H200.", "PBE0-D3(BJ) relaxations and vibrations, in the DFT code (15 atoms): 1,332 s on 8 vCPUs (AMD EPYC).", "single points in four functionals, with PBE0's charges and bond orders, in the DFT code (15 atoms): 315 s on 8 vCPUs (AMD EPYC).", "single points in four functionals in plane waves, in the DFT code, 4 runs (1 to 15 atoms): 44 to 136 s each on 8 vCPUs (AMD EPYC).", "PBE0-D3(BJ) relaxations and vibrations, in the DFT code, 3 runs (1 to 4 atoms): 3 to 19 s each on 4 vCPUs (AMD EPYC).", "single points in four functionals, with PBE0's charges and bond orders, in the DFT code, 3 runs (1 to 4 atoms): 4 to 13 s each on 4 vCPUs (AMD EPYC).", "PBE0 single points without and with spin–orbit coupling, in the DFT code, 3 runs (1 to 4 atoms): 2 to 4 s each on 4 vCPUs (AMD EPYC).", "CCSD(T) in a triple-zeta basis, and MP2 in a quadruple-zeta one, in the DFT code, 3 runs (1 to 4 atoms): 2 to 8 s each on 4 vCPUs (AMD EPYC).", "search for a saddle point, with the learned potential OrbMol-v2 (19 atoms): 673 s on 4 vCPUs (AMD EPYC).", "CCSD(T) in a triple-zeta basis, and MP2 in a quadruple-zeta one, in the DFT code (17 atoms): 70 s on one H100."]}